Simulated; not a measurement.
{"formula": "GdBi2AuO6", "space_group": "P2/m", "property": "effective masses", "method": {"name": "r²SCAN without spin–orbit coupling or phonons, as the bare bands' conductivity masses, averaged over each edge's carriers at 300 K", "program": "The DFT code and BoltzTraP2 26.3.1", "known_error": "We have no test on magnets, whose masses depend strongly on the functional."}, "notes": ["A carrier's mass is the harmonic mean over directions.", "The distance to the next band is the least at one k-point, among the states within 0.1 eV of the edge.", "The moments are held in their order, which a real crystal may have lost at 300 K. Another order, even of nearly the same energy, can halve or double a heavy mass.", "The remaining notes are on the crystal's structure and ground state.", "The gap in r²SCAN is typically 20 to 30% too narrow, by our tests.", "r²SCAN can choose the wrong magnetic order, or give one to a crystal that really has none."], "caution": "Some of these results are doubtful; see the notes after them.", "structure": {"cell": {"a": 3.929, "b": 5.606, "c": 6.921, "beta": 98.76}, "sites": [["Gd", "1a", 0, 0, 0], ["Bi", "2n", 0.4028, 0.5, 0.7413], ["Au", "1c", 0, 0, 0.5], ["O", "2j", 0.5, 0.2613, 0], ["O", "4o", 0.0638, 0.2399, 0.2942]], "relaxed_in": "r²SCAN", "starting_structure": "a calculated one, made by putting other elements into a structure from the Materials Project or the Crystallography Open Database and relaxing it with the learned potential PET-OMat"}, "values": {"electron_mass_mₑ": 0.95, "electron_masses_by_direction_mₑ": {"along b": 0.63, "at 26° from [10−1]": 0.81, "at 5° from [101]": 2.9}, "electron_density_of_states_mass_mₑ": 1.1, "effective_density_of_conduction_states_at_300_K_per_cm3": 2.8e+19, "distance_to_the_next_conduction_band_of_its_spin_eV": 0.99, "hole_mass_mₑ": 1.0, "hole_masses_by_direction_mₑ": {"at 20° from [10−1]": 0.64, "at 12° from [101]": 1.3, "along b": 1.9}, "hole_density_of_states_mass_mₑ": 1.1, "effective_density_of_valence_states_at_300_K_per_cm3": 2.9e+19, "distance_to_the_next_valence_band_of_its_spin_eV": 0.49}, "ground_state": {"method": "r²SCAN", "program": "dft", "energy_above_hull_meV_per_atom": 0, "magnetic_order": "antiferromagnetic"}, "notes_on_the_results": {"notes": ["The gap of these bands, 1.27 eV, is well under HSE06's, 2.16, so their edges may be other states than the real ones, or have other shapes.", "The magnetic cell is twice as large as the crystal's primitive cell. That folds the bands, so the next band can be the same one, brought from another wavevector."]}, "run_times": {"this_property": ["r²SCAN single point with band energies, 5 runs (20 atoms, 144 k-points, spin-polarised): from 15 s (bands at 60 k-points) to 2.5 min (bands at 261 k-points) on 16 vCPUs, summing to 8.4 min.", "BoltzTraP2, band interpolation and Boltzmann transport (20 atoms, 8 bands, 577 irreducible k-points): 6 s on 4 vCPUs (Intel Xeon).", "Together these used 2.2 vCPU-hours."]}}